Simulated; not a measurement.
{"formula": "Zr2Co2Cu", "space_group": "Immm", "property": "magnetic moments under pressure", "method": {"name": "r²SCAN, from cells of slightly less and more volume with the shape and atoms relaxed, at 0 K", "program": "dft", "known_error": "In our tests of r²SCAN on three strongly magnetic metals, the net moment's fall with pressure was within 12% of the measured one in two of them, but three times too small in YFe₂, and in 29 crystals whose d ln m/d ln V was 1 or more, another meta-GGA found no magnetic order in half, and typically differed by a factor of two in the rest."}, "notes": ["The remaining notes are on the crystal's structure and ground state.", "r²SCAN puts the magnetic metals Cr, Fe and Co too low in energy beside many of their compounds, so one that has been made can seem unstable, most of all where that element is among its competing phases.", "r²SCAN can give a metal moments that are too large, or that the real one lacks, and can choose the wrong order."], "values": {"log_moment_slope_with_log_volume": 3.34, "hydrostatic_bulk_modulus_GPa": 145}, "structure": {"cell": {"a": 4.065, "b": 5.109, "c": 7.441}, "sites": [["Zr", "4i", 0, 0, 0.2892], ["Co", "4g", 0, 0.2824, 0], ["Cu", "2b", 0, 0.5, 0.5]], "relaxed_in": "r²SCAN", "starting_structure": "a calculated one from the Alexandria database"}, "ground_state": {"method": "r²SCAN", "program": "dft", "energy_above_hull_meV_per_atom": 87, "magnetic_order": "antiferromagnetic"}, "notes_on_the_results": {"notes": ["With 2% less and more volume (steps of 0.02 in ln V), and the shape and atoms relaxed, in the same magnetic order, the pressure changes by +3.03 and −2.78 GPa, which is a bulk modulus of 145 GPa. Each 1% of volume changes a by 0.36%, b by 0.33% and c by 0.31%.", "The integral of the spin density's size, which is 0.51 μB per atom, changes by −6.71% when squeezed and by +6.67% when stretched, so d ln m/d ln V is 3.34."]}, "run_times": {"this_property": ["r²SCAN relaxation in a fixed cell, 6 runs (10 atoms, 560 k-points, spin-polarised): from 13 s (2 steps) to 28 s (4 steps) on 16 vCPUs, summing to 2.0 min."]}}